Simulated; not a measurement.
{"formula": "MgNi6In8", "space_group": "R-3", "property": "optical response and colour of a metal", "method": {"name": "r²SCAN", "program": "dft", "known_error": "In our tests on 21 metals, its reflectance near 633 nm missed the measured one by 4 percentage points in the median, but by 19 to 28 in copper, TiN and AuAl₂, and in an earlier test by 38 in VN."}, "notes": ["The spectrum is that of independent particles, without local fields or spin–orbit coupling. The free electrons' damping isn't calculated, but taken as 0.1 eV. The transitions between bands are smeared by 0.1 eV, and their lifetimes, which would smooth peaks and dips, are left out.", "A reflectance is a flat surface's at normal incidence, and the colour is that of its mirror reflection in daylight. They and ε are means over polarisations. The film is free-standing and has that mean ε, and the sunlight is AM1.5G. The sphere is far smaller than the wavelength, and a value for a range is a mean over photon energy.", "The lowest plasmon is taken as the first energy at which ε₁ rises through zero with an ε₂ under 2, or under 5 if that zero is sharp. The strongest peak of energy loss can lie far higher. Over 8 eV ε₁ often grazes zero, so the plasmon can be many eV wide, and another zero could have counted. Its energy hasn't been tested against measurement."], "structure": {"cell": {"a": 7.575, "c": 15.787}, "sites": [["Mg", "3a", 0, 0, 0], ["Ni", "18f", -0.0028, 0.3307, 0.6195], ["In", "6c", 0, 0, 0.3319], ["In", "18f", 0.0045, 0.3247, 0.1171]], "relaxed_in": "r²SCAN", "starting_structure": "a guess, made by putting other elements into a known structure and scaling its cell"}, "values": {"unscreened_plasma_energy_of_free_electrons_eV": 4.67, "least_unscreened_plasma_energy_over_polarisations_eV": 4.18, "polarisation_of_plasmon_and_onset": "across c", "lowest_plasmon_eV": 12.55, "interband_onset_eV": null, "reflectance_percent": {"450 nm": 49, "550 nm": 50, "633 nm": 49, "650 nm": 49}, "permittivity_at_633_nm": {"ε1": 4.6, "ε2": 19}, "interband_ε2": {"0.5 eV": 31, "0.75 eV": 17, "1 eV": 18, "1.25 eV": 16, "1.5 eV": 15, "2 eV": 19, "3 eV": 13, "5 eV": 8.3}, "colour_CIELAB": {"L*": 76, "a*": 0, "b*": 1, "C*": 1}, "sunlight_absorbed_by_an_opaque_piece_percent": 45, "daylight_through_a_10_nm_film_percent": 25, "width_of_hyperbolic_range_eV": 0.0, "absorption_of_a_small_sphere_in_water_um2_per_um3": {"400 to 700 nm": 15, "700 to 1350 nm": 7.6}, "mean_interband_ε2_from_800_to_2500_nm": 18}, "ground_state": {"method": "r²SCAN", "program": "dft", "energy_above_hull_meV_per_atom": 0, "magnetic_order": "none"}, "notes_on_the_results": {"notes": ["The free electrons' plasma energy is 4.67 eV (4.9 across c and 4.2 along c). The plasmon is given for light polarised across c, where the crystal conducts best. That polarisation's ε₁ first rises through zero at 1.60 eV, but with an ε₂ of 15 that is too damped to count as a plasmon. The lowest zero that is sharp, or has little loss, is the plasmon at 12.55 eV.", "Up to 8 eV, the mean ε₂ of the transitions between bands has local peaks of 19 at 2.1 eV and 16 at 3.5 eV. For light polarised across c, the ε₂ of the transitions between bands is already over 1 at 0.3 eV, the lowest energy that is looked at, so no onset is given. A clear window, in which it stays under 1 just above the plasmon, is looked for only where the plasmon lies under 5 eV.", "At 633 nm, depending on the polarisation, it reflects 47% across c and 53% along c, a contrast of 5 points by the unrounded values.", "Between 0.5 and 5 eV, a small sphere of it in water absorbs with its most prominent peak at 3.08 eV, where its cross-section for each volume is 24 μm² per μm³ and ε is 0.13 + 13i for the polarisation that absorbs most. By 5 eV that cross-section has risen further, to 64. The sphere's plasmon needs ε₁ near −3.5 and a small ε₂.", "From 1.28 eV to 1.60 eV, ε₁ is negative for one polarisation and positive for another, and that is the widest of several such stretches. But to count as hyperbolic it has to be larger in size than ε₂ in both, and no such range is 0.05 eV wide. Within that stretch it comes nearest at 1.36 eV, where ε is −4.7 + 17i across c and 3.6 + 13i along c."]}, "run_times": {"this_property": ["r²SCAN single point with independent-particle optics (15 atoms, 324 k-points, 220 bands, k·p interpolation between the k-points): 59 s on 16 vCPUs (AMD EPYC)."]}}